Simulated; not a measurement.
{"material": "amorphous SiO₂/largely crystalline HfO₂ with an oxide layer of 75% W and 25% Yb", "family": "dipole layers between amorphous silica and largely crystalline hafnia", "design": {"dopant": "W", "codopant": "Yb", "share": 25}, "added_cations_1e14_per_cm2": {"W": 5.44, "Yb": 1.81}, "method": "Learned potentials made this structure. NEP89 quenched the two films, and PET-MAD relaxed them, and then, with every mass set to 25 u, melted the middle of the stack at 5000 K, held it at 3200 K for 4.5 ps, cooled it to 1400 K in 9 ps and then to 100 K, and relaxed it. r²SCAN in VASP at 420 eV (PAW, Γ point, dipole correction) then relaxed it for up to 12 steps, towards 0.12 eV/Å. Atoms tagged 0 stayed where the potentials put them, and those tagged 2 moved as one body. A threshold shift is the vacuum step of a blank, which is the same stack with a layer of HfO₂, less this stack's. The learned potential is poor for open 4f shells, so it melted Lu in place of Yb, and only the DFT relaxation tells the two apart. There Yb is trivalent, with its 4f electrons held in the core, so their levels are left out of the gap. Our DFT code has no PAW file of Eu, Gd or Yb with 4f in the core, so VASP calculated these cells. The undoped ones are our DFT code's.", "check_against_measurements": "This method missed its check: for six elements, differences between mean shifts were 0.32 V off, where 0.25 was allowed and predicting no change gives 0.44. That supports a large change's direction, and not its size. The other quantities are unchecked. No measured shift was compared for W. No measured shift was compared for Yb.", "limits": "There is no silicon channel, gate metal or fixed charge, and the layer was put at the interface by hand. The potentials have no explicit long-range electrostatics. PET-MAD's energies favour large dipoles more than r²SCAN's do, so it probably exaggerates differences between layers. The slab's free faces can set its gap. The melt's height is fixed by an assumed volume for each oxide, which the added thickness mostly repeats.", "note": "This is one small glass. Its step scatters from glass to glass by 0.6 to 1.2 V, depending on the layer, so only the mean of many is a prediction. A state's shares are of its weight inside VASP's PAW spheres, and another division would give other shares.", "zero_of_the_shifts": "The blank only adds HfO₂ to HfO₂, which should shift nothing, yet its vacuum step lies 0.26 ± 0.05 V from that of the stack with no layer, for an unknown cause. So the zero of these shifts is unsure by about that much, and those from the blank were mostly more negative than the measured ones. This layer's mean shift is negative from the blank and positive from the stack with no layer, so the calculation doesn't show which way it moves a threshold.", "threshold_shift_of_all_cells_V": {"mean": -0.183, "standard_error": 0.09, "cells": 126, "mean_from_the_stack_with_no_layer": 0.083}, "r2SCAN": {"vacuum_step_hafnia_less_silica_eV": -0.073, "slab_gap_eV": 2.981, "highest_filled_state_shares": {"O": 0.9, "Si": 0.0, "Hf": 0.09, "W": 0.0, "Yb": 0.0}, "lowest_empty_state_shares": {"O": 0.2, "Si": 0.0, "Hf": 0.09, "W": 0.7, "Yb": 0.0}, "threshold_shift_V": -1.309, "largest_force_left_eV_per_angstrom": 0.599, "dopants": {"W": {"effective_coordination_number": 4.47, "oxygen_bond_angstrom": 1.838, "share_of_its_oxygens_on_Si": 0.11, "share_of_its_oxygens_on_Hf": 0.61}, "Yb": {"effective_coordination_number": 4.86, "oxygen_bond_angstrom": 2.171, "share_of_its_oxygens_on_Si": 0.2, "share_of_its_oxygens_on_Hf": 0.5}}, "Si_O_Si_bridges": 45, "oxygens_on_one_Si": 6, "O_O_bonds": 0}, "structure_from_the_learned_potentials": {"cell_angstrom": [10.5, 10.5, 30.0], "elements": "O O O O O O O O Si O Si O O O Si O Si O O Si O Si O O Si Si Si O O O Si O O O Si O Si O O O Si O O O O O O O O Si Si Si Si O Si O O O O Si O O Si O Si O Si O O O Si Si Hf O O Hf Hf O O O O Hf O O O O O Hf O Hf O O O O Hf O O Hf O Hf O Hf O O O O O O Hf O O O O Hf Hf Hf O Hf O O Hf O O O Hf O Hf O O O Hf Hf O O Hf O Hf O O O Hf O Hf O O O O O W O O Yb O W O O O O O O O O Yb W W O O O O O W O W", "tags": "00101010110110110010100000011110010101010110100010100010111100111010101121212222121221211112112121121212221122221211212211212212212211211112121111111111111111111111111111111", "positions_angstrom": [[5.346, 7.885, 5.362], [6.791, 5.822, 5.763], [6.402, 0.001, 10.254], [0.037, 2.566, 6.578], [4.826, 6.386, 10.799], [3.437, 4.273, 7.997], [6.884, 6.728, 12.164], [1.665, 0.792, 5.61], [4.071, 7.827, 11.059], [4.534, 6.159, 13.553], [1.586, 2.216, 6.372], [7.309, 5.242, 9.853], [0.121, 8.09, 10.981], [2.336, 8.826, 7.108], [7.763, 0.306, 9.4], [1.642, 3.518, 9.65], [7.77, 0.373, 6.21], [4.191, 5.452, 5.738], [2.48, 1.372, 12.139], [1.474, 7.513, 7.585], [3.626, 3.683, 12.256], [8.383, 5.905, 6.032], [7.542, 0.557, 7.806], [5.347, 9.317, 7.558], [9.937, 8.491, 5.822], [5.214, 8.133, 8.673], [2.143, 9.734, 5.747], [8.473, 1.641, 10.043], [4.77, 9.039, 11.874], [3.909, 8.445, 9.559], [9.751, 9.435, 11.051], [5.153, 6.782, 7.758], [8.458, 3.424, 7.897], [8.682, 1.458, 12.662], [2.932, 2.97, 8.812], [0.018, 0.384, 11.084], [5.375, 6.476, 6.16], [6.125, 7.918, 14.603], [8.534, 5.994, 7.657], [2.594, 7.438, 11.644], [9.028, 3.075, 6.399], [6.678, 10.282, 13.002], [9.895, 4.897, 9.571], [8.937, 9.77, 5.911], [1.087, 5.518, 11.325], [9.098, 7.178, 5.285], [3.725, 9.862, 5.306], [1.899, 6.135, 6.805], [8.771, 9.557, 9.753], [8.52, 4.809, 8.767], [6.477, 6.458, 10.605], [2.922, 4.879, 6.566], [5.168, 9.394, 5.93], [10.449, 7.977, 7.276], [8.238, 0.025, 13.272], [0.84, 8.941, 5.043], [6.511, 7.809, 9.643], [0.495, 0.838, 14.214], [8.998, 9.329, 12.484], [9.52, 1.672, 11.293], [6.382, 10.398, 5.497], [2.355, 1.893, 7.758], [1.296, 7.054, 10.711], [3.893, 2.322, 9.91], [5.694, 10.393, 11.729], [8.192, 1.866, 5.702], [3.764, 2.274, 11.556], [2.261, 3.598, 5.774], [1.612, 7.081, 9.144], [8.988, 4.465, 5.547], [0.494, 4.199, 10.495], [6.057, 6.612, 13.627], [4.051, 2.376, 24.532], [1.503, 7.65, 21.145], [2.762, 4.129, 24.902], [0.691, 5.936, 16.56], [1.385, 4.128, 23.432], [0.263, 9.378, 23.136], [8.043, 5.871, 22.942], [8.037, 9.373, 22.941], [7.421, 6.349, 19.255], [4.047, 9.376, 24.533], [9.588, 2.573, 19.216], [5.516, 5.877, 23.134], [5.201, 7.626, 24.953], [1.442, 0.528, 17.488], [2.789, 9.376, 22.95], [5.841, 7.474, 19.607], [1.681, 4.222, 21.245], [0.445, 4.091, 19.594], [1.319, 5.976, 14.778], [8.007, 7.625, 24.894], [7.016, 0.679, 21.413], [6.384, 9.5, 19.494], [1.384, 7.629, 23.434], [6.875, 7.674, 21.359], [2.756, 0.626, 24.904], [2.926, 9.351, 20.75], [9.495, 4.099, 21.055], [4.053, 5.876, 24.53], [1.636, 2.388, 19.373], [6.636, 4.128, 23.427], [4.341, 0.483, 20.73], [10.448, 7.629, 24.957], [5.203, 4.127, 24.955], [2.759, 7.629, 24.905], [6.024, 5.257, 16.973], [5.088, 7.443, 17.614], [9.296, 9.376, 24.525], [2.793, 5.88, 22.949], [0.265, 2.379, 23.136], [5.512, 9.379, 23.137], [7.026, 4.122, 21.258], [9.298, 2.378, 24.526], [2.155, 9.176, 17.415], [0.208, 0.858, 19.255], [5.199, 0.628, 24.957], [3.14, 2.201, 20.822], [8.006, 0.629, 24.89], [10.446, 0.627, 24.954], [5.387, 8.811, 16.222], [5.578, 0.156, 17.226], [8.009, 4.13, 24.903], [8.446, 10.493, 14.876], [6.629, 0.628, 23.425], [8.04, 2.385, 22.942], [8.041, 9.494, 20.862], [0.268, 5.879, 23.141], [10.45, 4.126, 24.956], [0.885, 4.134, 17.393], [1.382, 0.628, 23.432], [9.297, 5.875, 24.528], [4.02, 1.894, 18.71], [10.133, 5.998, 19.504], [6.632, 7.628, 23.424], [4.104, 7.603, 20.809], [3.384, 5.529, 20.905], [3.815, 4.09, 16.91], [1.748, 0.626, 21.272], [2.791, 2.374, 22.95], [8.328, 5.768, 20.884], [5.513, 2.379, 23.136], [8.116, 2.431, 20.798], [9.256, 0.52, 17.657], [9.101, 5.847, 16.47], [4.918, 5.622, 19.41], [3.621, 9.494, 18.786], [10.468, 8.838, 16.226], [1.824, 1.857, 13.828], [7.85, 3.333, 16.053], [9.274, 8.889, 19.142], [2.428, 2.475, 17.245], [2.842, 6.619, 16.821], [0.111, 7.804, 19.797], [9.404, 7.672, 21.236], [1.292, 3.532, 13.775], [2.923, 1.803, 15.234], [3.492, 9.2, 15.966], [1.2, 9.43, 19.504], [4.981, 1.302, 11.98], [4.234, 3.802, 21.12], [2.579, 5.322, 19.028], [2.642, 5.329, 13.238], [8.982, 9.75, 16.468], [7.528, 5.003, 16.056], [7.035, 5.453, 14.347], [9.409, 0.526, 20.753], [10.29, 3.08, 11.409], [7.563, 8.764, 16.841], [6.684, 1.797, 19.221], [4.036, 5.633, 17.729], [0.936, 7.48, 18.048], [5.37, 0.645, 18.955]]}, "structure_after_r2SCAN": {"cell_angstrom": [10.5, 10.5, 30.0], "elements": "O O O O O O O O Si O Si O O O Si O Si O O Si O Si O O Si Si Si O O O Si O O O Si O Si O O O Si O O O O O O O O Si Si Si Si O Si O O O O Si O O Si O Si O Si O O O Si Si Hf O O Hf Hf O O O O Hf O O O O O Hf O Hf O O O O Hf O O Hf O Hf O Hf O O O O O O Hf O O O O Hf Hf Hf O Hf O O Hf O O O Hf O Hf O O O Hf Hf O O Hf O Hf O O O Hf O Hf O O O O O W O O Yb O W O O O O O O O O Yb W W O O O O O W O W", "tags": "00101010110110110010100000011110010101010110100010100010111100111010101121212222121221211112112121121212221122221211212211212212212211211112121111111111111111111111111111111", "positions_angstrom": [[5.346, 7.885, 5.362], [6.791, 5.822, 5.763], [6.59, -0.058, 10.316], [0.037, 2.566, 6.578], [4.976, 6.423, 10.913], [3.437, 4.273, 7.997], [7.299, 6.722, 11.976], [1.665, 0.792, 5.61], [4.215, 7.866, 11.117], [5.274, 5.988, 13.636], [1.586, 2.216, 6.372], [7.281, 5.186, 9.786], [0.354, 8.217, 10.984], [2.336, 8.826, 7.108], [7.878, 0.315, 9.388], [1.684, 3.52, 9.696], [7.77, 0.373, 6.21], [4.191, 5.452, 5.738], [2.577, 1.469, 12.027], [1.474, 7.513, 7.585], [3.971, 3.694, 12.084], [8.383, 5.905, 6.032], [7.542, 0.557, 7.806], [5.347, 9.317, 7.558], [9.937, 8.491, 5.822], [5.214, 8.133, 8.673], [2.143, 9.734, 5.747], [8.56, 1.668, 10.026], [4.932, 9.039, 11.937], [3.972, 8.465, 9.624], [9.908, 9.506, 10.984], [5.153, 6.782, 7.758], [8.458, 3.424, 7.897], [8.8, 1.477, 12.663], [2.932, 2.97, 8.812], [0.136, 0.475, 11.051], [5.375, 6.476, 6.16], [7.081, 7.769, 14.459], [8.534, 5.994, 7.657], [2.761, 7.392, 11.685], [9.028, 3.075, 6.399], [6.826, 10.319, 13.075], [9.916, 4.893, 9.546], [8.937, 9.77, 5.911], [1.145, 5.571, 11.288], [9.098, 7.178, 5.285], [3.725, 9.862, 5.306], [1.899, 6.135, 6.805], [8.959, 9.6, 9.652], [8.52, 4.809, 8.767], [6.603, 6.465, 10.551], [2.922, 4.879, 6.566], [5.168, 9.394, 5.93], [10.449, 7.977, 7.276], [8.403, 0.03, 13.272], [0.84, 8.941, 5.043], [6.556, 7.8, 9.578], [0.747, 0.996, 14.393], [9.087, 9.371, 12.365], [9.601, 1.732, 11.287], [6.382, 10.398, 5.497], [2.355, 1.893, 7.758], [1.435, 7.084, 10.728], [3.969, 2.277, 9.809], [5.865, 10.383, 11.784], [8.192, 1.866, 5.702], [3.933, 2.253, 11.449], [2.261, 3.598, 5.774], [1.703, 7.106, 9.141], [8.988, 4.465, 5.547], [0.533, 4.258, 10.507], [6.794, 6.47, 13.544], [5.323, 2.096, 24.317], [2.768, 7.334, 20.93], [4.034, 3.849, 24.687], [1.618, 5.704, 16.545], [2.657, 3.848, 23.217], [1.535, 9.098, 22.921], [9.315, 5.591, 22.727], [9.309, 9.093, 22.726], [8.62, 6.054, 19.04], [5.319, 9.096, 24.318], [10.821, 2.293, 19.049], [6.788, 5.597, 22.92], [6.474, 7.346, 24.738], [2.643, 0.245, 17.338], [4.061, 9.096, 22.735], [7.072, 7.205, 19.392], [2.922, 3.94, 21.053], [1.657, 3.818, 19.422], [2.24, 5.989, 14.812], [9.279, 7.345, 24.679], [8.225, 0.415, 21.199], [7.584, 9.248, 19.31], [2.656, 7.349, 23.219], [8.137, 7.4, 21.134], [4.028, 0.346, 24.689], [4.164, 9.08, 20.556], [10.728, 3.852, 20.858], [5.325, 5.596, 24.315], [2.835, 2.126, 19.177], [7.908, 3.848, 23.212], [5.558, 0.232, 20.547], [11.72, 7.349, 24.742], [6.475, 3.847, 24.74], [4.031, 7.349, 24.691], [7.092, 4.968, 16.747], [6.3, 7.221, 17.43], [10.568, 9.096, 24.31], [4.065, 5.6, 22.734], [1.537, 2.098, 22.921], [6.784, 9.098, 22.922], [8.268, 3.847, 21.061], [10.57, 2.097, 24.311], [3.364, 8.903, 17.256], [1.408, 0.576, 19.069], [6.471, 0.347, 24.742], [4.346, 1.966, 20.621], [9.278, 0.349, 24.675], [11.718, 0.347, 24.739], [6.548, 8.673, 16.127], [6.808, 0.0, 17.085], [9.281, 3.85, 24.688], [8.81, 10.392, 14.805], [7.901, 0.348, 23.21], [9.312, 2.105, 22.727], [9.239, 9.25, 20.676], [1.54, 5.599, 22.926], [11.722, 3.846, 24.741], [2.011, 3.879, 17.267], [2.654, 0.348, 23.217], [10.569, 5.595, 24.313], [5.236, 1.677, 18.538], [11.332, 5.727, 19.223], [7.904, 7.348, 23.209], [5.352, 7.358, 20.612], [4.598, 5.294, 20.705], [4.817, 3.938, 16.648], [2.989, 0.362, 21.063], [4.063, 2.094, 22.735], [9.528, 5.481, 20.667], [6.785, 2.098, 22.922], [9.375, 2.165, 20.603], [10.426, 0.278, 17.485], [10.103, 5.483, 16.205], [6.083, 5.393, 19.18], [4.807, 9.224, 18.6], [11.418, 8.81, 15.729], [2.075, 1.949, 13.784], [8.786, 3.035, 15.59], [10.46, 8.667, 19.065], [3.571, 2.24, 17.081], [3.964, 6.56, 16.735], [1.3, 7.536, 19.635], [10.671, 7.322, 21.09], [1.671, 3.668, 13.695], [3.421, 1.836, 14.96], [4.676, 9.06, 15.817], [2.409, 9.138, 19.355], [5.1, 1.264, 11.929], [5.443, 3.561, 20.886], [3.709, 5.121, 18.859], [3.322, 5.364, 13.171], [9.973, 9.692, 16.155], [8.508, 4.719, 15.702], [7.905, 5.315, 14.046], [10.618, 0.281, 20.584], [10.325, 3.157, 11.439], [8.753, 8.527, 16.714], [7.931, 1.624, 19.05], [5.133, 5.453, 17.53], [1.918, 7.367, 17.74], [6.617, 0.446, 18.838]]}, "run_times": ["melt and quench of 2 cells with the learned potential PET-MAD, 64 runs (173 atoms): 2,274 to 6,916 s each on 4 vCPUs (AMD EPYC, Intel Xeon).", "r²SCAN relaxation in VASP, 128 runs (173 atoms): 1,358 to 14,206 s each on 16 vCPUs (AMD EPYC, Intel Xeon).", "HSE06 single point in VASP, 4 runs (173 atoms): 2,264 to 3,886 s each on 16 vCPUs (AMD EPYC, Intel Xeon)."]}